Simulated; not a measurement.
{"defect": "interstitial O", "place": "4.9 Å into the 4H-SiC from interface 2, the C face, (000-1), of 4H-SiC under SiO₂", "stack": "SiO₂ on the polar faces of 4H-SiC", "series": ["interstitial O in a stack of SiO₂ on the polar faces of 4H-SiC, by its depth at interface 2, the C face, (000-1), of 4H-SiC under SiO₂"], "model": "The clean cell has 282 atoms and is 11.1 × 11.1 Å in the plane. It repeats 15 Å of 4H-SiC and 11 Å of amorphous SiO₂, with no vacuum. In the plane the 4H-SiC has r²SCAN's lattice constant (a = 3.078 Å). The film is one small, fully bonded network of about 2.2 g/cm³, which stands in for the glass. Interface 1 has 11 Si–O bonds to the film, with one C adatom on three Si. Interface 2 has eight C–Si and three C–O bonds to the film. The cell is one of 48 networks that were annealed by switching bonds under a model of springs, with eight H atoms on chosen sorts of site. The learned potential PET-MAD relaxed the lowest, and r²SCAN chose among eight for a low energy, a clean gap, a small field in the channel and a usual density. The cell was aged until 47 anneals and pushes with PET-MAD proposed nothing that r²SCAN put 0.01 eV lower. r²SCAN then relaxed its atoms and its period. A real interface has many local structures, and this is only one.", "method": "Plane-wave PAW DFT in our DFT code, with waves that fade out about a cutoff of 510 eV and end at 561, the one k-point (¼, ¼, ¼) and 0.01 eV of Gaussian smearing. The meta-GGA r²SCAN and the screened hybrid HSE06 each relaxed all the atoms, at a fixed lattice. The learned potential PET-MAD, which knows no charge, relaxed 68 starts near this site and proposed 26 forms. Rough neutral single points, and then the relaxed states' orbitals, suggested which charges could be stable with the Fermi level between about -0.3 and 3.4 eV on HSE06's scale below. No charge past ±4 was tried, nor past ±2 in a cell that differs from the clean one only by an O atom or an added H. r²SCAN relaxed the likeliest forms, and some that were built by rule, with the charge +2, +1, 0, −1 or −2. In each charge that it held, it also relaxed any new form among the lowest two that another learned potential found from those forms and 32 or more distortions. That search had two rounds, whose starts and forms are counted together, repeats included. The second had more and other distortions, and handed up to twice as many forms to r²SCAN. HSE06 relaxed the lowest of them and further starts, with the charge +2, +1, 0, −1 or −2. Each charge's lowest state was then solved again, in every functional, with a free spin and a search for lower electronic states. A charge counts only if it stays at the defect. Its periodic images are removed by this study's own solution of Komsa and Pasquarello's model, with a Gaussian charge and a fitted dipole between layers of calculated permittivity, lined up at the far atoms. As a check, HSE06 relaxed each state again in a cell of twice the area, without that search. A layer's band edges are calculated apart, in the same functional on a k-mesh, and lined up by the potential at its inner atoms. They are the bulk material's, and lack a thin layer's confinement, though a monolayer's are those of the lone sheet. A crystal's have r²SCAN's shift from spin–orbit coupling, which nothing else has, and a glass's lie in the tails of its bands. No energy has vibrations or temperature.", "known_errors": "Against 10 measured levels of dangling bonds at Si and SiC under SiO₂, HSE06 was 0.58 eV off on average (28% of the gap). That failed our check, as it did no better between like cases than predicting no change. On Si its +1/0 levels were on average 0.31 eV too low (28%), and its 0/−1 levels 0.13 eV too high (12%). On SiC those of a C adatom over a second-layer C, which may not be the measured centre, were 2.01 eV too high (62%). On the hollow site, which was tried afterwards, its +1/0 level was 0.43 eV too low (13%), and its 0/−1 level 0.92 eV too high (28%). Against 46 measured levels of main-group defects in bulk crystals, placed in the middle of such stacks' channels, HSE06 gave a value for 43, and was 0.13 eV off on average (7% of the gap). That missed our marks, but beat predicting no change between like cases. Against 24 measured levels of transition metals placed likewise, HSE06 was 0.18 eV off on average (13% of the gap). That passed our check. Against 9 measured levels in insulators, which are less surely assigned, HSE06 gave a value for 7, and was 0.54 eV off on average (8% of the insulator's calculated gap), mostly too low. That missed our marks, but beat predicting no change between like cases. Against 36 measured valence offsets at insulators, HSE06 was 0.73 eV off on average (36% of their size), mostly too low. That missed our marks, but beat predicting no change between like cases. HSE06's isotropic hyperfine couplings were a median of 22% from 9 measured ones. That missed our marks, but beat predicting no change between like cases. This stack's HSE06 barrier for holes from 4H-SiC into amorphous SiO₂, at its (0001) face, is 0.64 eV (23%) under the median of 4 laboratories' measurements, which span 1.1 eV. This stack's HSE06 barrier for electrons from the valence edge of 4H-SiC into amorphous SiO₂, at its (0001) face, is 0.72 eV (12%) under one laboratory's measurement. A 4×4 k-mesh moved r²SCAN's formation energies of seven defects by up to 0.03 eV (about 1%) in a stack on Si that is 12 Å wide, and a Si vacancy's by 0.18 eV (about 5%) in one of 11 Å. The search for forms had one round unless the method says two, and it can miss a lower one, above all in a glass. After one round, a harder search put some charge over 0.1 eV lower in r²SCAN in 18 of 70 random defects, by 0.55 eV on average (19% of those formation energies) and up to 1.3. After two, a third round did so in 8 of 50 others, by 0.47 eV on average (23% of those formation energies) and up to 1.0. A state with fewer than two unpaired electrons had our DFT code's light search for lower electronic states, and its standard one lowered none of 180 such states. In 139 defects, VASP's r²SCAN levels on the same structures differed by 0.02 eV on average (0.8% of the first layer's HSE06 gap).", "notes": ["At a level outside the gap of 4H-SiC, one of the two charges would in time give its carrier to those bands. It stays at the defect here, since this thin cell's gap is wider or its own atoms hold it."], "conventions": "Edges, levels and orbitals count from each functional's own valence edge of 4H-SiC, where that layer comes nearest to the defect. A formation energy has the Fermi level there, and exchanges atoms with O₂ molecules. Atoms keep their numbers in the clean stack. The near atoms' places count from the defect's centre, with z across the layers. Each is at its periodic image nearest that, so a bond may cross the cell's edge. An IAO charge is an atom's charge in our DFT code's intrinsic atomic orbitals. A distortion includes any shift of whole layers against each other, which so small a cell can exaggerate.", "band_edges_eV": {"HSE06": {"4H-SiC": {"valence": 0.0, "conduction": 3.13}, "amorphous SiO₂": {"valence": -2.43, "conduction": 5.05}}, "HISS": {"4H-SiC": {"valence": 0.0, "conduction": 3.67}, "amorphous SiO₂": {"valence": -2.74, "conduction": 5.8}}, "TASK": {"4H-SiC": {"valence": 0.0, "conduction": 2.96}, "amorphous SiO₂": {"valence": -2.19, "conduction": 6.3}}, "r²SCAN": {"4H-SiC": {"valence": 0.0, "conduction": 2.6}, "amorphous SiO₂": {"valence": -1.99, "conduction": 4.38}}, "G₀W₀ from HSE06, in the bulk crystal, on HSE06's scale, with no like correction to the defect's levels": {"known_error": "G₀W₀'s edges aren't shown to be better than the hybrids'. It has no vertex terms or vibrations, its gap of Si is 1.41 eV, or 26% over the 1.12 measured at room temperature, and a start from r²SCAN made seven crystals' gaps 6 to 15% narrower.", "4H-SiC": {"valence": -0.68, "conduction": 3.01}}}, "lowest held charges as the Fermi level rises through the gap of 4H-SiC": {"HSE06": ["+1", "0", "−2"], "HISS": ["+1", "0", "−2"], "TASK": ["0", "−2"], "r²SCAN": ["0", "−2"]}, "charge_transition_levels": [{"charges": "+2/+1", "eV": {"HSE06": -0.27, "HISS": -0.25, "TASK": -0.46, "r²SCAN": -0.45}, "against 4H-SiC": {"under the valence edge": ["HSE06", "HISS", "TASK", "r²SCAN"]}, "in_HSE06": {"both_charges_can_be_the_lowest": true, "mass_weighted_distortion_angstrom_root_u": 1.0, "from the edges of 4H-SiC, eV": {"over_valence": -0.27, "under_conduction": 3.4}, "from the edges of amorphous SiO₂, eV": {"over_valence": 2.16, "under_conduction": 5.31}, "at the fixed atoms of charge +2": {"vertical_level_eV": 0.19, "relaxation_energy_eV": 0.46}, "eV in a cell of twice the area": -0.3}}, {"charges": "+1/0", "eV": {"HSE06": 0.15, "HISS": 0.56, "TASK": -0.3, "r²SCAN": -0.19}, "against 4H-SiC": {"in the gap": ["HSE06", "HISS"], "under the valence edge": ["TASK", "r²SCAN"]}, "in_HSE06": {"both_charges_can_be_the_lowest": true, "mass_weighted_distortion_angstrom_root_u": 9.8, "note": "The two charges differ in their bonds, so the distortion and any relaxation energy include that rebonding, which may have a barrier.", "from the edges of 4H-SiC, eV": {"over_valence": 0.15, "under_conduction": 2.99}, "from the edges of amorphous SiO₂, eV": {"over_valence": 2.57, "under_conduction": 4.9}, "at the fixed atoms of charge +1": {"vertical_level_eV": 2.07, "relaxation_energy_eV": 1.93}, "eV in a cell of twice the area": 0.12}}, {"charges": "0/−1", "eV": {"HSE06": 3.43, "HISS": 3.9, "TASK": 3.21, "r²SCAN": 2.92}, "against 4H-SiC": {"over the conduction edge": ["HSE06", "HISS", "TASK", "r²SCAN"]}, "in_HSE06": {"both_charges_can_be_the_lowest": false, "mass_weighted_distortion_angstrom_root_u": 1.0, "from the edges of 4H-SiC, eV": {"over_valence": 3.43, "under_conduction": -0.29}, "from the edges of amorphous SiO₂, eV": {"over_valence": 5.85, "under_conduction": 1.62}, "at the fixed atoms of charge −1": {"vertical_level_eV": 2.98, "relaxation_energy_eV": 0.44}, "eV in a cell of twice the area": 3.36}}, {"charges": "0/−2", "eV": {"HSE06": 2.8, "HISS": 3.19, "TASK": 2.48, "r²SCAN": 2.35}, "against 4H-SiC": {"in the gap": ["HSE06", "HISS", "TASK", "r²SCAN"]}, "in_HSE06": {"both_charges_can_be_the_lowest": true, "mass_weighted_distortion_angstrom_root_u": 7.6, "note": "The two charges differ in their bonds, so the distortion and any relaxation energy include that rebonding, which may have a barrier.", "from the edges of 4H-SiC, eV": {"over_valence": 2.8, "under_conduction": 0.33}, "from the edges of amorphous SiO₂, eV": {"over_valence": 5.23, "under_conduction": 2.25}, "eV in a cell of twice the area": 2.8}}, {"charges": "−1/−2", "eV": {"HSE06": 2.18, "HISS": 2.47, "TASK": 1.74, "r²SCAN": 1.77}, "against 4H-SiC": {"in the gap": ["HSE06", "HISS", "TASK", "r²SCAN"]}, "in_HSE06": {"both_charges_can_be_the_lowest": false, "mass_weighted_distortion_angstrom_root_u": 7.6, "note": "The two charges differ in their bonds, so the distortion and any relaxation energy include that rebonding, which may have a barrier.", "from the edges of 4H-SiC, eV": {"over_valence": 2.18, "under_conduction": 0.96}, "from the edges of amorphous SiO₂, eV": {"over_valence": 4.6, "under_conduction": 2.87}, "at the fixed atoms of charge −2": {"vertical_level_eV": 0.76, "relaxation_energy_eV": 1.41}, "eV in a cell of twice the area": 2.24}}], "U = E(q+1) + E(q−1) − 2E(q), in eV, by q": {"+1": {"HSE06": 0.41, "HISS": 0.81, "TASK": 0.16, "r²SCAN": 0.26}, "0": {"HSE06": 3.28, "HISS": 3.34, "TASK": 3.52, "r²SCAN": 3.11}, "−1": {"HSE06": -1.25, "HISS": -1.44, "TASK": -1.47, "r²SCAN": -1.15}}, "charge_states": [{"charge": "+2", "formation_energy_eV": {"HSE06": 0.88, "HISS": 0.33, "r²SCAN": 1.29}, "in_HSE06": {"net_spin_moment_mu_B": 0, "atoms": [{"atom": "O283", "bonds_angstrom": {"C66": 1.324, "Si51": 1.808, "Si80": 1.866}, "bond_angles_degrees": [106.6, 111.9, 141.5], "iao_charge": -0.5}, {"atom": "Si51", "bonds_angstrom": {"O283": 1.808, "C35": 1.825, "C33": 1.831, "C36": 1.838}, "bond_angles_degrees": [91.2, 105.8, 107.0, 112.9, 117.6, 118.4], "iao_charge": 1.2, "iao_charge_in_the_clean_stack": 1.05}, {"atom": "C66", "bonds_angstrom": {"O283": 1.324, "Si78": 1.848, "Si81": 1.855}, "bond_angles_degrees": [112.6, 113.7, 133.8], "iao_charge": -0.14, "iao_charge_in_the_clean_stack": -1.06}, {"atom": "Si80", "bonds_angstrom": {"C68": 1.815, "C63": 1.818, "C95": 1.866, "O283": 1.866}, "bond_angles_degrees": [92.7, 94.0, 115.2, 115.7, 116.1, 118.1], "iao_charge": 1.19, "iao_charge_in_the_clean_stack": 1.06}], "new_bonds_angstrom": {"Si51–O283": 1.81, "C66–O283": 1.32, "Si80–O283": 1.87}, "broken_bonds_angstrom": {"Si51–C66": 2.61, "C66–Si80": 2.58}, "largest_move_of_a_host_atom_angstrom": {"within 5 Å": 0.58, "beyond": 0.08}, "localised_orbitals": [{"eV": 0.21, "spin": "both", "filling": 0.0, "share_on_the_near_atoms": 0.71, "largest_shares": {"C66": 0.5, "O283": 0.08}}], "included_correction_for_periodic_images_eV": 0.32, "near_atoms_angstrom": {"C68": [0.58, 0.08, 0.82], "Si53": [0.56, 0.08, -1.1], "Si80": [-0.95, -0.61, 1.51], "O283": [-2.02, 0.45, 0.4], "C35": [-1.12, -0.46, -1.86], "Si86": [0.93, 1.83, 1.5], "Si83": [1.84, -1.16, 1.48], "C41": [0.95, 1.82, -1.67], "C38": [1.82, -1.15, -1.71], "C63": [-1.57, -2.17, 0.83], "Si51": [-2.37, 0.76, -1.35], "Si48": [-1.57, -2.16, -1.1], "C69": [-0.36, 3.05, 0.89], "Si54": [-0.32, 3.05, -1.02], "C66": [-2.8, 1.16, 1.2], "C65": [1.39, -2.87, 0.86], "Si50": [1.39, -2.87, -1.05], "C95": [-1.21, -0.36, 3.34], "C36": [-2.03, 2.54, -1.65], "Si81": [-2.04, 2.8, 1.65], "C33": [-4.13, 0.33, -1.59], "Si78": [-4.41, 0.34, 1.6]}}, "change of HSE06's formation energy in a cell of twice the area, eV": 0.06, "higher_forms_without_the_electronic_search": {"r²SCAN": [{"eV_higher": 0.07, "net_spin_moment_mu_B": 0, "new_bonds_angstrom": {"Si53–O283": 1.78, "C68–O283": 1.35, "Si83–O283": 1.86}, "broken_bonds_angstrom": {"Si53–C68": 2.69, "C68–Si83": 2.48}}, {"eV_higher": 0.1, "net_spin_moment_mu_B": 0, "new_bonds_angstrom": {"Si53–O283": 1.78, "C68–O283": 1.35, "Si80–O283": 1.86}, "broken_bonds_angstrom": {"Si53–C68": 2.64, "C68–Si80": 2.52}}, {"eV_higher": 0.18, "net_spin_moment_mu_B": 0, "new_bonds_angstrom": {"Si53–O283": 1.79, "C68–O283": 1.35, "Si86–O283": 1.87}, "broken_bonds_angstrom": {"Si53–C68": 2.66, "C68–Si86": 2.54}}]}}, {"charge": "+1", "formation_energy_eV": {"HSE06": 0.61, "HISS": 0.08, "r²SCAN": 0.85}, "in_HSE06": {"net_spin_moment_mu_B": 1, "atoms": [{"atom": "O283", "bonds_angstrom": {"C66": 1.378, "Si51": 1.729, "Si80": 1.778}, "bond_angles_degrees": [105.2, 108.3, 146.4], "iao_charge": -0.55}, {"atom": "C66", "bonds_angstrom": {"O283": 1.378, "Si78": 1.816, "Si81": 1.817}, "bond_angles_degrees": [113.8, 114.5, 131.6], "iao_charge": -0.44, "iao_charge_in_the_clean_stack": -1.06}, {"atom": "Si51", "bonds_angstrom": {"O283": 1.729, "C35": 1.836, "C33": 1.843, "C36": 1.85}, "bond_angles_degrees": [90.9, 108.1, 109.4, 111.5, 116.7, 117.6], "iao_charge": 1.23, "iao_charge_in_the_clean_stack": 1.05}, {"atom": "Si80", "bonds_angstrom": {"O283": 1.778, "C68": 1.825, "C63": 1.826, "C95": 1.884}, "bond_angles_degrees": [93.5, 95.0, 114.0, 114.5, 117.4, 119.5], "iao_charge": 1.22, "iao_charge_in_the_clean_stack": 1.06}], "new_bonds_angstrom": {"Si51–O283": 1.73, "C66–O283": 1.38, "Si80–O283": 1.78}, "broken_bonds_angstrom": {"Si51–C66": 2.53, "C66–Si80": 2.52}, "largest_move_of_a_host_atom_angstrom": {"within 5 Å": 0.55, "beyond": 0.09}, "hirshfeld_spins": {"C66": 0.53, "O283": 0.09}, "hyperfine_couplings_MHz": [{"atom": "C66", "isotope": "C-13", "isotropic": 79.5, "principal_values": [5.9, 9.8, 222.8]}, {"atom": "Si51", "isotope": "Si-29", "isotropic": -33.8, "principal_values": [-37.6, -32.1, -31.6]}, {"atom": "Si81", "isotope": "Si-29", "isotropic": 33.9, "principal_values": [32.0, 33.3, 36.3]}, {"atom": "Si78", "isotope": "Si-29", "isotropic": 33.9, "principal_values": [32.1, 33.4, 36.3]}], "localised_orbitals": [{"eV": 2.05, "spin": "down", "filling": 0.0, "share_on_the_near_atoms": 0.74, "largest_shares": {"C66": 0.49}}], "included_correction_for_periodic_images_eV": 0.08, "near_atoms_angstrom": {"C68": [0.59, 0.07, 0.82], "Si53": [0.56, 0.07, -1.1], "Si80": [-0.99, -0.57, 1.47], "O283": [-1.97, 0.4, 0.35], "C35": [-1.11, -0.47, -1.88], "Si86": [0.92, 1.82, 1.49], "Si83": [1.84, -1.15, 1.48], "C41": [0.95, 1.82, -1.67], "C38": [1.83, -1.16, -1.71], "Si51": [-2.35, 0.75, -1.3], "C63": [-1.56, -2.18, 0.83], "Si48": [-1.56, -2.16, -1.1], "C69": [-0.37, 3.05, 0.89], "Si54": [-0.32, 3.05, -1.01], "C66": [-2.79, 1.16, 1.15], "C65": [1.39, -2.87, 0.86], "Si50": [1.39, -2.87, -1.05], "C95": [-1.22, -0.36, 3.32], "C36": [-2.02, 2.54, -1.64], "Si81": [-2.07, 2.76, 1.62], "C33": [-4.12, 0.32, -1.58], "Si78": [-4.36, 0.37, 1.59]}}, "change of HSE06's formation energy in a cell of twice the area, eV": 0.02, "higher_forms_without_the_electronic_search": {"r²SCAN": [{"eV_higher": 0.04, "net_spin_moment_mu_B": 1, "new_bonds_angstrom": {"C68–O283": 1.4, "Si80–O283": 1.76, "Si86–O283": 1.75}, "broken_bonds_angstrom": {"C68–Si80": 2.53, "C68–Si86": 2.59}}, {"eV_higher": 0.17, "net_spin_moment_mu_B": 1, "new_bonds_angstrom": {"C68–O283": 1.4, "Si80–O283": 1.75, "Si83–O283": 1.75}, "broken_bonds_angstrom": {"C68–Si80": 2.54, "C68–Si83": 2.56}}]}}, {"charge": "0", "formation_energy_eV": {"HSE06": 0.76, "HISS": 0.64, "r²SCAN": 0.66}, "in_HSE06": {"net_spin_moment_mu_B": 0, "atoms": [{"atom": "O283", "bonds_angstrom": {"C68": 1.398, "Si53": 1.588, "Si80": 2.083}, "bond_angles_degrees": [61.1, 138.7, 159.9], "iao_charge": -0.67}, {"atom": "Si53", "bonds_angstrom": {"O283": 1.588, "C38": 1.845, "C41": 1.85, "C35": 1.873}, "bond_angles_degrees": [86.8, 105.9, 108.5, 115.2, 116.9, 118.1], "iao_charge": 1.25, "iao_charge_in_the_clean_stack": 1.04}, {"atom": "C68", "bonds_angstrom": {"O283": 1.398, "Si83": 1.847, "Si86": 1.852, "Si80": 1.865}, "bond_angles_degrees": [77.9, 109.8, 111.4, 115.8, 117.0, 117.8], "iao_charge": -0.64, "iao_charge_in_the_clean_stack": -1.06}], "new_bonds_angstrom": {"Si53–O283": 1.59, "C68–O283": 1.4, "Si80–O283": 2.08}, "broken_bonds_angstrom": {"Si53–C68": 2.8}, "largest_move_of_a_host_atom_angstrom": {"within 5 Å": 0.46, "beyond": 0.12}, "included_correction_for_periodic_images_eV": 0.0, "near_atoms_angstrom": {"O283": [0.0, 0.0, 0.0], "C68": [0.54, 0.12, 1.28], "Si53": [0.47, 0.1, -1.51], "Si80": [-1.21, -0.4, 1.65], "C35": [-1.26, -0.41, -1.98], "Si86": [0.98, 1.89, 1.61], "Si83": [1.84, -1.15, 1.59], "C66": [-2.43, 0.82, 0.87], "C41": [0.96, 1.87, -1.77], "C63": [-1.59, -2.08, 0.86], "Si51": [-2.42, 0.81, -1.06], "C38": [1.82, -1.13, -1.79], "Si48": [-1.59, -2.08, -1.09], "C69": [-0.31, 3.06, 0.88], "Si54": [-0.32, 3.06, -1.03], "C65": [1.38, -2.83, 0.86], "Si50": [1.37, -2.82, -1.05]}}, "change of HSE06's formation energy in a cell of twice the area, eV": -0.01, "higher_forms_without_the_electronic_search": {"HSE06": [{"eV_higher": 0.17, "net_spin_moment_mu_B": 0, "new_bonds_angstrom": {"Si53–O283": 1.59, "C68–O283": 1.39}, "broken_bonds_angstrom": {"Si53–C68": 2.82}}], "r²SCAN": [{"eV_higher": 0.13, "net_spin_moment_mu_B": 0, "new_bonds_angstrom": {"Si51–O283": 1.59, "C66–O283": 1.41, "Si80–O283": 2.04}, "broken_bonds_angstrom": {"Si51–C66": 2.78}}, {"eV_higher": 0.3, "net_spin_moment_mu_B": 0, "new_bonds_angstrom": {"C35–O283": 1.42, "Si51–O283": 1.59, "Si53–O283": 2.0}, "broken_bonds_angstrom": {"C35–Si51": 2.84}}, {"eV_higher": 0.36, "net_spin_moment_mu_B": 0, "new_bonds_angstrom": {"Si54–O283": 1.59, "C69–O283": 1.41, "Si81–O283": 2.06}, "broken_bonds_angstrom": {"Si54–C69": 2.81}}, {"eV_higher": 0.62, "net_spin_moment_mu_B": 0, "new_bonds_angstrom": {"C68–O283": 1.42, "Si80–O283": 1.98, "Si86–O283": 1.59}, "broken_bonds_angstrom": {"C68–Si86": 2.79}}, {"eV_higher": 0.7, "net_spin_moment_mu_B": 0, "new_bonds_angstrom": {"C66–O283": 1.41, "Si80–O283": 1.97, "Si81–O283": 1.59}, "broken_bonds_angstrom": {"C66–Si81": 2.78}}, {"eV_higher": 0.73, "net_spin_moment_mu_B": 0, "new_bonds_angstrom": {"C69–O283": 1.41, "Si81–O283": 2.06, "Si86–O283": 1.59}, "broken_bonds_angstrom": {"C69–Si86": 2.79}}, {"eV_higher": 3.46, "net_spin_moment_mu_B": 2, "new_bonds_angstrom": {"Si51–O283": 1.81, "Si53–O283": 1.84, "Si54–O283": 1.74}}]}}, {"charge": "−1", "formation_energy_eV": {"HSE06": 4.18, "HISS": 4.54, "r²SCAN": 3.58}, "in_HSE06": {"net_spin_moment_mu_B": 1, "atoms": [{"atom": "O283", "bonds_angstrom": {"C68": 1.402, "Si53": 1.633, "Si80": 2.063}, "bond_angles_degrees": [61.6, 138.2, 160.1], "iao_charge": -0.68}, {"atom": "Si53", "bonds_angstrom": {"O283": 1.633, "C38": 1.862, "C41": 1.867, "C35": 1.883}, "bond_angles_degrees": [83.9, 102.5, 104.4, 116.0, 119.4, 120.4], "iao_charge": 1.08, "iao_charge_in_the_clean_stack": 1.04}, {"atom": "C68", "bonds_angstrom": {"O283": 1.402, "Si83": 1.844, "Si86": 1.849, "Si80": 1.862}, "bond_angles_degrees": [77.0, 111.0, 112.2, 115.4, 116.4, 117.7], "iao_charge": -0.65, "iao_charge_in_the_clean_stack": -1.06}], "new_bonds_angstrom": {"Si53–O283": 1.63, "C68–O283": 1.4, "Si80–O283": 2.06}, "broken_bonds_angstrom": {"Si53–C68": 2.84}, "largest_move_of_a_host_atom_angstrom": {"within 5 Å": 0.55, "beyond": 0.11}, "hirshfeld_spins": {"Si53": 0.17, "Si23": 0.07, "Si26": 0.07, "Si20": 0.05}, "hyperfine_couplings_MHz": [{"atom": "Si53", "isotope": "Si-29", "isotropic": -79.7, "principal_values": [-119.1, -60.1, -59.9]}, {"atom": "C35", "isotope": "C-13", "isotropic": 55.4, "principal_values": [52.8, 53.1, 60.5]}, {"atom": "O283", "isotope": "O-17", "isotropic": -39.1, "principal_values": [-40.4, -38.5, -38.3]}, {"atom": "C41", "isotope": "C-13", "isotropic": 33.3, "principal_values": [31.8, 31.9, 36.4]}], "localised_orbitals": [{"eV": 3.18, "spin": "up", "filling": 1.0, "share_on_the_near_atoms": 0.41, "largest_shares": {"Si53": 0.17, "Si23": 0.06, "Si26": 0.05, "C35": 0.05}}], "included_correction_for_periodic_images_eV": 0.06, "near_atoms_angstrom": {"O283": [-0.02, -0.01, -0.04], "C68": [0.55, 0.13, 1.24], "Si53": [0.46, 0.1, -1.6], "Si80": [-1.2, -0.39, 1.61], "C35": [-1.32, -0.42, -1.96], "Si86": [0.98, 1.89, 1.59], "Si83": [1.84, -1.15, 1.57], "C66": [-2.44, 0.83, 0.88], "C41": [0.96, 1.89, -1.74], "C63": [-1.59, -2.09, 0.86], "Si51": [-2.43, 0.81, -1.05], "C38": [1.83, -1.15, -1.75], "Si48": [-1.61, -2.07, -1.09], "C69": [-0.32, 3.06, 0.89], "Si54": [-0.31, 3.06, -1.03], "C65": [1.38, -2.83, 0.87], "Si50": [1.38, -2.82, -1.05]}}, "change of HSE06's formation energy in a cell of twice the area, eV": -0.08, "higher_forms_without_the_electronic_search": {"HSE06": [{"eV_higher": 0.17, "net_spin_moment_mu_B": 1, "new_bonds_angstrom": {"Si53–O283": 1.63, "C68–O283": 1.4}, "broken_bonds_angstrom": {"Si53–C68": 2.86}}], "r²SCAN": [{"eV_higher": 0.17, "net_spin_moment_mu_B": 1, "new_bonds_angstrom": {"Si53–O283": 1.64, "C68–O283": 1.41, "Si83–O283": 2.08}, "broken_bonds_angstrom": {"Si53–C68": 2.87}}, {"eV_higher": 0.42, "net_spin_moment_mu_B": 1, "new_bonds_angstrom": {"Si54–O283": 1.63, "C69–O283": 1.41, "Si81–O283": 2.03}, "broken_bonds_angstrom": {"Si54–C69": 2.86}}, {"eV_higher": 0.81, "net_spin_moment_mu_B": 1, "new_bonds_angstrom": {"Si51–O283": 1.81, "Si53–O283": 1.73, "Si54–O283": 1.74}}]}}, {"charge": "−2", "formation_energy_eV": {"HSE06": 6.36, "HISS": 7.01, "r²SCAN": 5.35}, "in_HSE06": {"net_spin_moment_mu_B": 0, "atoms": [{"atom": "O283", "bonds_angstrom": {"Si51": 1.71, "Si53": 1.715, "Si54": 1.733}, "bond_angles_degrees": [111.7, 111.9, 112.4], "iao_charge": -0.97}], "new_bonds_angstrom": {"Si51–O283": 1.71, "Si53–O283": 1.72, "Si54–O283": 1.73}, "largest_move_of_a_host_atom_angstrom": {"within 5 Å": 0.19, "beyond": 0.09}, "localised_orbitals": [{"eV": 0.95, "spin": "both", "filling": 1.0, "share_on_the_near_atoms": 0.69, "largest_shares": {"O283": 0.24, "C41": 0.09, "C66": 0.07, "C36": 0.06}}], "included_correction_for_periodic_images_eV": 0.35, "near_atoms_angstrom": {"C68": [0.57, 0.06, 0.92], "Si53": [0.43, 0.19, -1.04], "O283": [-0.76, 1.32, -0.53], "Si80": [-1.18, -0.38, 1.49], "C35": [-1.22, -0.52, -1.87], "Si86": [0.94, 1.83, 1.48], "Si83": [1.81, -1.14, 1.51], "C38": [1.77, -1.11, -1.67], "Si51": [-2.33, 0.88, -1.02], "C63": [-1.6, -2.11, 0.85], "C41": [1.08, 1.88, -1.76], "C66": [-2.53, 0.82, 0.93], "Si48": [-1.6, -2.13, -1.09], "Si54": [-0.37, 2.94, -1.0], "C69": [-0.32, 3.13, 0.94], "C65": [1.38, -2.86, 0.88], "Si50": [1.37, -2.83, -1.03]}}, "change of HSE06's formation energy in a cell of twice the area, eV": -0.01, "higher_forms_without_the_electronic_search": {"r²SCAN": [{"eV_higher": 1.59, "net_spin_moment_mu_B": 0, "new_bonds_angstrom": {"Si53–O283": 1.68, "C68–O283": 1.42, "Si80–O283": 2.04}, "broken_bonds_angstrom": {"Si53–C68": 2.89}}]}}], "to_add_to_HSE06's_formation_energies_eV": {"with O from amorphous SiO₂ that is in equilibrium with the element Si": 4.29}, "agreement_of_the_functionals": {"formation_energies_of_one_sign": "5 of 5"}, "run_times": ["r²SCAN relaxation in our DFT code, 32 runs (282 to 283 atoms): 48 to 916 s each on 16 vCPUs (AMD EPYC, AMD EPYC 9755, Intel Xeon, Intel Xeon 6975P-C).", "search of the defect's forms with the learned potential PET-MAD, 2 runs (283 atoms): 478 to 639 s each on 16 vCPUs (AMD EPYC).", "r²SCAN single point with a search for lower states in our DFT code, 6 runs (282 to 283 atoms): 100 to 587 s each on 16 vCPUs (AMD EPYC, Intel Xeon, Intel Xeon 6975P-C).", "r²SCAN rough single points on the proposed forms in our DFT code, 7 runs (283 atoms): 82 to 242 s each on 16 vCPUs (AMD EPYC, Intel Xeon).", "relaxations with a learned potential, and not DFT, 8 runs (283 atoms): 7 to 16 s each on one shared H100.", "HSE06 relaxation in our DFT code, 8 runs (282 to 283 atoms): 188 to 1,131 s each on 16 vCPUs (AMD EPYC, AMD EPYC 9755, Intel Xeon, Intel Xeon 6975P-C).", "HSE06 single point with a search for lower states in our DFT code (282 atoms): 29 s on one H200.", "HSE06 single point with a search for lower states in our DFT code, 9 runs (283 atoms): 576 to 1,091 s each on 32 vCPUs (AMD EPYC, AMD EPYC 9755, Intel Xeon).", "HISS single point with a search for lower states in our DFT code, 5 runs (283 atoms): 444 to 973 s each on 32 vCPUs (AMD EPYC, Intel Xeon).", "HISS single point with a search for lower states in our DFT code (282 atoms): 53 s on one H200.", "TASK single point with a search for lower states in our DFT code, 6 runs (282 to 283 atoms): 84 to 498 s each on 16 vCPUs (AMD EPYC, AMD EPYC 9755, Intel Xeon, Intel Xeon 6975P-C).", "HSE06 relaxation in our DFT code (564 atoms): 32 s on one H200.", "HSE06 relaxation in our DFT code, 5 runs (565 atoms): 28 to 62 s each on one H100."]}